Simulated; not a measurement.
{"formula": "NaSiON", "space_group": "Pca2_1", "property": "relaxed structure and formation energy", "method": {"name": "r²SCAN", "program": "dft", "known_error": "On compounds other than oxides and halides in our tests, it missed measured formation enthalpies by 0.06 eV per atom and volumes by 1.6% on average. Its competing phases and elements may have used any of our builds. Put on one zero, their energies agreed within 0.13 meV per atom in nine of ten, but about one magnetic run in fifty ended in another state."}, "notes": ["A learned potential took the relaxation's first steps, and DFT finished it. No distortion of lower symmetry was looked for, except any that an order of spins or orbitals brings, so the crystal may be unstable against one.", "The hull is built from a list of measured and predicted phases of these elements, in the same method. Most of those were relaxed by a learned potential and then loosely by DFT, which in a few left the potential's cell as it was.", "The formation energy is relative to bcc Na, diamond Si, O₂ molecules and N₂ molecules.", "Our list of phases has no other structure of this formula, so none was compared.", "The gap in r²SCAN is typically 20 to 30% too narrow, by our tests."], "values": {"formation_energy_eV_per_atom": -1.921, "energy_above_hull_meV_per_atom": 0, "cohesive_energy_eV_per_atom": 5.26, "band_gap_eV": 4.74, "gap_is_direct": true, "least_direct_gap_eV": 4.74, "density_g_per_cm3": 2.92, "volume_Å3_per_atom": 11.51, "magnetic_order": "none", "dimensions_of_bonding": 3, "is_polar": true, "nearest_neighbours_Å": {"Si–O": 1.61, "Si–N": 1.75, "Na–O": 2.28}, "neighbours": {"Na": "5 O (4 at 2.28 to 2.51 and 1 at 2.99 Å) and 1 N at 2.49 Å [NaO₅N octahedron, uneven bonds, angles 60 to 106°]", "Si": "1 O at 1.61 Å and 3 N at 1.75 Å [SiON₃ tetrahedron, angles 105 to 113°]", "O": "1 Si at 1.61 Å and 5 Na (4 at 2.28 to 2.51 and 1 at 2.99 Å)", "N": "3 Si at 1.75 Å and 1 Na at 2.49 Å"}, "shortest_distances_of_other_pairs_Å": {"Si–Si": 2.97, "Na–Si": 3.02, "Na–Na": 3.13}, "lowest_mixture_of_other_formulas": [{"formula": "NaSi2N3", "space_group": "Cmc2_1", "share_of_atoms": 0.5, "formation_energy_eV_per_atom": -1.218, "structure_is_from": "the Materials Project"}, {"formula": "Na2SiO3", "space_group": "Cmc2_1", "share_of_atoms": 0.5, "formation_energy_eV_per_atom": -2.555, "structure_is_from": "the Materials Project"}], "energy_above_that_mixture_meV_per_atom": -34}, "structure": {"cell": {"a": 5.331, "b": 7.177, "c": 4.813}, "sites": [["Na", "4a", 0.0593, 0.1318, 0], ["Si", "4a", 0.0866, 0.6045, 0.0377], ["O", "4a", 0.0026, 0.8171, 0.9895], ["N", "4a", 0.1203, 0.5565, 0.3915]], "relaxed_in": "r²SCAN", "before_relaxation": {"source": "a guess, made by putting other elements into another crystal's structure, and relaxing or resizing it with learned potentials", "space_group": "Pca2_1", "cell": {"a": 5.321, "b": 7.181, "c": 4.812}, "sites": [["Na", "4a", 0.0567, 0.1319, 0], ["Si", "4a", 0.0861, 0.605, 0.0375], ["O", "4a", 0.002, 0.8173, 0.9887], ["N", "4a", 0.1198, 0.557, 0.3918]]}}, "notes_on_the_results": {"notes": ["Through its 5 O and 1 N, Na shares edges with 8 Na and 2 Si, and corners with 4 Na (Na–O–Na 157 to 164°) and 4 Si. Through its 1 O and 3 N, Si shares edges with 2 Na, and corners with 4 Na and 6 Si (Si–N–Si 116 to 122°).", "The relaxed crystal is itself among the listed phases, one built by analogy with a form of LiSiON.", "No moments survive from a start with parallel spins.", "The band gap is direct, at Γ."]}, "run_times": {"relaxation_and_ground_state": ["The learned potential PET-MAD, first guess at the structure, which DFT may not use (16 atoms): 11 s on 4 vCPUs (AMD EPYC).", "r²SCAN single point, 2 runs (16 atoms): 23 s (72 k-points, spin-polarised) and 41 s (216 k-points) on 4 vCPUs (Intel Xeon).", "r²SCAN relaxation (16 atoms, 72 k-points, 5 steps): 35 s on 4 vCPUs (Intel Xeon).", "r²SCAN single point with band energies (16 atoms, 72 k-points, bands at 93 k-points): 17 s on 16 vCPUs (Intel Xeon).", "r²SCAN single point with band energies (16 atoms, 72 k-points, bands at 4 k-points): 16 s on 4 vCPUs (Intel Xeon).", "Together these used 13 vCPU-minutes."]}}